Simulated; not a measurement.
{"property": "capture of carriers at a defect's level", "host": "zinc-blende CdTe", "formula": "CdTe", "space_group": "F-43m", "defect": "Sn on a site of Cd", "symbol": "Sn_Cd", "level": "(+2/+1)", "series": ["Capture at the levels of Sn_Cd in zinc-blende CdTe", "Capture at the (+2/+1) level of Sn_Cd in zinc-blende CdTe, alone and with a neighbouring defect", "Capture at the (+2/+1) level of defects on a site of Cd in zinc-blende CdTe", "Capture at the (+2/+1) level of Sn on a cation's site, in several hosts"], "method": "Every value is calculated by DFT, and not measured, in our plane-wave PAW DFT code. Each is under its method's name: the screened hybrid HSE06; DD-r²SCAN, which is r²SCAN with a share of 1/ε∞ = 0.133 of unscreened exact exchange; the middle-range hybrid HISS; or plain r²SCAN, whose gap is too narrow. The cell has 216 sites, on r²SCAN's lattice, with one mean-value k-point and smooth cutoffs centred on 330 eV (HSE06 and HISS) and 540 eV (DD-r²SCAN and r²SCAN). The defect's runs and the band edges take large frozen cores for Cd and Te. Each charge's start came from a search of many sites, shapes and spins in r²SCAN and HSE06. HSE06 relaxed those starts. To find two states that a downhill path joins, one charge's structure is then given the other charge and relaxed. Each method relaxed both states at those spins, and followed each along the line through the minima, with closed shells kept unpolarised. Lower electronic states were searched for at both minima's structures, and not at the other points. The points take a looser SCF tolerance than the default, which moved a test's energy by under 0.2 meV. Where the carrier leaves its orbital on the defect, the difference of the two curves is extended as a straight line. Levels have Kumagai and Oba's correction (Phys. Rev. B 89, 195205), and count from that method's own band edges. The ions beyond the cell are added, as a second vibration that a point charge displaces, to the relaxation energies, Huang–Rhys factors, light, barriers and cross-sections. Cross-sections follow Alkauskas, Yan and Van de Walle (Phys. Rev. B 90, 075202), on each method's anharmonic curves. All take HSE06's electron–phonon coupling with the bands within 26 meV of the edge, uncorrected for the cell's charge, and a point charge's Sommerfeld factor at HSE06's harmonic mean mass. That analysis is by our own code. There is no spin–orbit coupling, dispersion term, vibrational entropy or narrowing of the gap by vibrations.", "lab_check": {"result": "This kind missed most of the marks that were set before it was compared with measurements. Only its levels passed. The figures are HSE06's, mostly for Si, Ge and GaN, and no gate oxide or silicon nitride was checked.", "levels": "Passed in HSE06 and DD-r²SCAN, and missed in the other two. 55 of 57 were found, and missed by 0.13 eV on average (10% of the gap), and by up to 0.67. DD-r²SCAN's missed by 0.13, HISS's by 0.18 and r²SCAN's by 0.28. Differences within a host missed by 0.14 eV, which is 90% of their mean size, though those over 0.2 eV had the right sign in 93% of pairs. The only three in oxides (Ga₂O₃ and ZnO) were all about 0.4 eV too shallow (34 to 71% of their depth). HSE06's gaps of GaN and AlN are 8% too narrow, and the other hybrids' 5 to 16% too wide. Oxides' gaps may be further off.", "relaxation_energies": "Missed. 20 were too large by 0.17 eV on average (53% of the measured mean), as an offset and not a factor, and the other hybrids' were larger still. In GaN about 0.07 eV of that comes from how the measured ones are defined. Changes within a host were good to 28%, and those over 0.1 eV had the right sign in 96% of pairs. Ten phonon energies were 37% too low, largely as they leave out the ions beyond the cell.", "light": "Missed. All 16 energies were too low, by 0.45 eV on average (17%; DD-r²SCAN's missed by 12% and HISS's by 11%) and by up to 1.3 in ZnO, though changes over 0.2 eV within a host all had the right sign. Ten widths in GaN were within 11% on average, but their order was unreliable.", "cross_sections": "Missed badly. 30 of 44 got a value. The 16 that release under three times their relaxation energy were off by a median factor of 10, and by up to 10⁵. The other 14 were off by a median factor of about 6,000, and by up to 10¹⁰ or more, nearly all too low, as were all 7 at attractive centres.", "barriers": "Missed. The cross-sections' own had a value for only 11, which missed by 0.02 eV on average, or as much as their size. Of the 16 classical barriers on the curves, 8 were under 0.1 eV, and the rest were 0.12 to 2.3 eV. So a high barrier or a small cross-section here doesn't show that the real capture is slow."}, "known_error": "A random sample, of 69 levels of 25 defects, was repeated in HSE06 in a cell about twice as large, at one k-point. In gaps over 2 eV the levels moved by 0.3% of the gap on average, the relaxation energies by 1.5% of their mean and the barriers by 5% of theirs. In narrower gaps those were 1.3%, 7% and 27%, the last mostly in a few cases. Cross-sections typically moved under twofold, but at worst by over 10⁵ (in Ge). By the later, fuller set of those repeats, about one in nine distances between the minima, and one in seven Huang–Rhys factors, moved by 10% or more. Searching 26 crossings in all coordinates changed their barriers by about 20% of their mean, and lowered 5 by over 0.1 eV. In a small cell, VASP's HSE06 repeated 172 sums of the two relaxation energies to 0.3% of their mean in the wider gaps, and to 0.5% in the narrower. In one more it ended in another electronic state, and was 55% higher. A barrier that rests on an extended curve is rough. Searching 47 defects again, with three times the random moves, found a state that was over 0.1 eV lower at 5 of their 154 stable charges (3%), all in oxides.", "definitions": "Q is the mass-weighted distance along the straight line from the higher charge's minimum (x = 0) to the lower's (x = 1). A charge's relaxation energy is its energy at the other's structure above its own minimum. Its phonon energy is from the cell's curvature along Q about that minimum, and its Huang–Rhys factor counts the phonons in its relaxation. A barrier on the curves is the least classical energy at which the two states meet, with the carrier at its band's edge. Tunnelling or a crossing off the line can make a real activation energy far lower, and a repulsive centre's field adds to it. Marcus's is (released − λ)²/4λ, for the mean relaxation energy λ, where the two are within twofold. A capture is inverted if it releases more than the final charge's relaxation energy. Light's energies are vertical ones, between the level and that band's edge. They're given where they lie in the gap and both charges keep the carrier on the defect, and don't show that it glows. A width is at half height, for a Gaussian. It takes one vibration along the line for all those in the cell, and so is narrower than they would give wherever soft and stiff ones both take part. A cross-section is for direct capture by many phonons alone, into one final structure, and is the coefficient over √(3kT/m), with the density-of-states mass. It leaves out capture through excited or hydrogen-like states, other vibrations, Auger capture and light, so a real one can be far larger. The carrier is taken to be in its band, though many oxides trap holes by themselves. A host's atom between the sites, with an empty site beside it, has sometimes just swung aside by about 1 Å, with its bonds whole. A small v is a vacancy.", "band_gap_eV": {"HSE06": 1.51, "DD-r²SCAN": 1.8, "HISS": 1.85, "r²SCAN": 1.17}, "level_above_valence_band_eV": {"HSE06": 0.67, "DD-r²SCAN": 0.74, "HISS": 0.86, "r²SCAN": 0.38}, "distance_between_the_minima_u½Å": {"HSE06": 4.1, "DD-r²SCAN": 4.11, "HISS": 4.17, "r²SCAN": 3.95}, "longest_move_of_an_atom_Å": {"HSE06": 0.14, "DD-r²SCAN": 0.14, "HISS": 0.15, "r²SCAN": 0.14}, "part_of_each_relaxation_energy_from_ions_beyond_the_cell_eV": 0.04, "states": [{"charge": 2, "net_spin_μB": 0, "structure_in_HSE06": "One Sn lies on a 4-fold site of Cd, with 4 Te at 2.80 Å.", "relaxation_energy_eV": {"HSE06": 0.36, "DD-r²SCAN": 0.38, "HISS": 0.41, "r²SCAN": 0.32}, "phonon_energy_meV": {"HSE06": 13, "DD-r²SCAN": 14, "HISS": 14, "r²SCAN": 13}, "Huang_Rhys_factor": {"HSE06": 26.0, "DD-r²SCAN": 27.0, "HISS": 28.0, "r²SCAN": 23.0}}, {"charge": 1, "net_spin_μB": 1, "structure_in_HSE06": "One Sn lies on a 4-fold site of Cd, with 4 Te at 2.93 Å.", "relaxation_energy_eV": {"HSE06": 0.39, "DD-r²SCAN": 0.4, "HISS": 0.44, "r²SCAN": 0.35}, "phonon_energy_meV": {"HSE06": 13, "DD-r²SCAN": 13, "HISS": 13, "r²SCAN": 12}, "Huang_Rhys_factor": {"HSE06": 29.0, "DD-r²SCAN": 30.0, "HISS": 32.0, "r²SCAN": 27.0}}], "electron_capture": {"reaction": "Sn_Cd(+2) + e⁻ → Sn_Cd(+1)", "centre": "attractive", "energy_released_eV": {"HSE06": 0.85, "DD-r²SCAN": 1.05, "HISS": 0.99, "r²SCAN": 0.79}, "barrier_rests_on_an_extended_curve_in": "HSE06, DD-r²SCAN, HISS and r²SCAN", "barrier_on_the_curves_eV": {"HSE06": 0.15, "DD-r²SCAN": 0.31, "HISS": 0.22, "r²SCAN": 0.15}, "Marcus's_barrier_eV": {"HSE06": 0.15, "DD-r²SCAN": 0.28, "HISS": 0.19, "r²SCAN": 0.16}, "emitted_light_eV": {"HSE06": 0.46, "DD-r²SCAN": 0.65, "HISS": 0.55, "r²SCAN": 0.44}, "its_width_at_0_K_eV": {"HSE06": 0.17, "DD-r²SCAN": 0.18, "HISS": 0.19, "r²SCAN": 0.16}, "absorbed_light_that_frees_the_carrier_eV": {"HSE06": 1.21, "DD-r²SCAN": 1.43, "HISS": 1.4, "r²SCAN": 1.11}, "direct_multiphonon_cross_section_at_300_K_cm²": {"HSE06": 1.1e-14, "DD-r²SCAN": 6e-17, "HISS": 1.4e-15, "r²SCAN": 1e-14}, "its_range_among_the_hybrids_in_decades": 2.3, "in_HSE06": {"coupling_eV_per_u½Å": 0.034, "coupling_taken_at": "Sn_Cd(+1)", "Sommerfeld_factor_at_300_K": 9.5, "coefficient_at_300_K_cm³_per_s": 4.2e-07, "cross_section_cm²": {"150 K": 6.4e-16, "450 K": 3.2e-14}, "its_activation_energy_near_300_K_eV": 0.08}}, "hole_capture": {"reaction": "Sn_Cd(+1) + h⁺ → Sn_Cd(+2)", "centre": "repulsive", "energy_released_eV": {"HSE06": 0.67, "DD-r²SCAN": 0.74, "HISS": 0.86, "r²SCAN": 0.38}, "barrier_on_the_curves_eV": {"HSE06": 0.08, "DD-r²SCAN": 0.11, "HISS": 0.15, "r²SCAN": 0.0}, "Marcus's_barrier_eV": {"HSE06": 0.06, "DD-r²SCAN": 0.08, "HISS": 0.11, "r²SCAN": 0.0}, "emitted_light_eV": {"HSE06": 0.31, "DD-r²SCAN": 0.37, "HISS": 0.45, "r²SCAN": 0.06}, "its_width_at_0_K_eV": {"HSE06": 0.16, "DD-r²SCAN": 0.16, "HISS": 0.17}, "absorbed_light_that_frees_the_carrier_eV": {"HSE06": 1.06, "DD-r²SCAN": 1.15, "HISS": 1.3, "r²SCAN": 0.73}, "doubts_on_the_cross_section": "The coupling along the line is very weak, as it is where symmetry forbids it, so other vibrations, or a band just past the edge, may carry the capture.", "direct_multiphonon_cross_section_at_300_K_cm²": {"HSE06": 1.5e-20, "DD-r²SCAN": 4.9e-21, "HISS": 1.4e-21, "r²SCAN": 1.3e-19}, "its_range_among_the_hybrids_in_decades": 1.0, "in_HSE06": {"coupling_eV_per_u½Å": 0.0001, "coupling_taken_at": "Sn_Cd(+2)", "Sommerfeld_factor_at_300_K": 0.038, "coefficient_at_300_K_cm³_per_s": 2e-13, "cross_section_cm²": {"150 K": 8.5e-22, "450 K": 4.5e-20}, "its_activation_energy_near_300_K_eV": 0.08}}, "agreement_between_methods": {"the_level_lies": {"in the gap's lower half": "HSE06, DD-r²SCAN, HISS and r²SCAN"}, "the_lower_barrier_on_the_curves_is": {"the hole's": "HSE06, DD-r²SCAN, HISS and r²SCAN"}, "the_electron's_capture_is": {"inverted": "HSE06, DD-r²SCAN, HISS and r²SCAN"}, "the_hole's_capture_is": {"inverted": "HSE06, DD-r²SCAN, HISS and r²SCAN"}, "range_of_λ_among_the_hybrids_as_percent_of_its_mean": 12}, "atoms_in_HSE06": {"orbital_that_takes_the_carrier": "By Löwdin's projections at x = 0.5 and one k-point, which can make like atoms differ, it has 24% on Sn1 (mostly s), 15% on Te2 (mostly p), 15% on Te3 (mostly p), 15% on Te1 (mostly p) and 14% on Te4 (mostly p), and 4% on the half of the atoms that is furthest from the defect.", "bonds_and_near_distances_that_change_most_Å_from_+2_to_+1": ["Te2–Sn1 2.796 → 2.933", "Te3–Sn1 2.796 → 2.933", "Te1–Sn1 2.796 → 2.933", "Te4–Sn1 2.796 → 2.931", "Cd2–Te2 2.967 → 2.887", "Cd1–Te3 2.967 → 2.888"], "columns": "atom | place at x = 0, in Å from the defect's middle | move to x = 1, in Å | moments at x = 0 and 1, in μB | Bader charges likewise", "nearest_atoms": ["Sn1 | 0.00 0.00 0.00 | 0.00 0.00 0.00 | 0.00 0.14 | 0.88 0.80", "Te1 | 1.62 -1.61 -1.61 | 0.08 -0.08 -0.08 | 0.00 0.17 | -0.55 -0.59", "Te2 | -1.61 -1.62 1.61 | -0.08 -0.08 0.08 | 0.00 0.17 | -0.55 -0.59", "Te3 | 1.61 1.61 1.61 | 0.08 0.08 0.08 | 0.00 0.17 | -0.55 -0.59", "Te4 | -1.61 1.61 -1.61 | -0.07 0.08 -0.07 | 0.00 0.16 | -0.55 -0.59", "Cd1 | -0.09 3.33 3.33 | 0.05 0.00 -0.01 | 0.00 0.01 | 0.62 0.62", "Cd2 | -3.33 -3.33 -0.09 | 0.01 0.01 0.05 | 0.00 0.01 | 0.62 0.62"]}, "curves_in_HSE06": {"columns": "x | Q in u½Å | the cell's energy in eV above its own minimum, of Sn_Cd(+2) | of Sn_Cd(+1). Brackets mark a point that the curve leaves out, as one charge's electrons are changing their state there or before it, and a dash one that wasn't obtained.", "points": ["-2.29 | -9.39 | 2.637 | –", "-1.76 | -7.19 | 1.432 | –", "-1.21 | -4.96 | 0.630 | (1.578)", "-0.63 | -2.58 | 0.158 | (0.922)", "0.00 | 0.00 | 0.000 | 0.347", "0.25 | 1.02 | 0.022 | 0.193", "0.50 | 2.05 | 0.085 | 0.085", "0.75 | 3.07 | 0.186 | 0.021", "1.00 | 4.10 | 0.322 | 0.000", "1.64 | 6.74 | 0.813 | 0.132", "2.38 | 9.76 | 1.575 | 0.585", "3.17 | 12.98 | (2.472) | 1.385", "4.02 | 16.46 | – | 2.529"]}, "host_crystal": {"primitive_cell_Å": ["3.2787 -3.2787 0.0000", "-3.2787 0.0000 -3.2787", "3.2787 3.2787 0.0000"], "supercell_matrix": [[-3, -6, -3], [-3, 0, 3], [-3, 0, -3]], "nearest_image_Å": 19.7, "means_over_directions_in_r²SCAN": {"optical_permittivity": 7.52, "static_permittivity": 10.7, "mean_longitudinal_optical_phonon_meV": 20}, "masses_of_one_band_and_valley_in_HSE06": {"electron": {"density_of_states": 0.097, "harmonic_mean": 0.097}, "hole": {"density_of_states": 0.79, "harmonic_mean": 0.22}}}, "run_times": ["HSE06 relaxation and search for lower electronic states in our DFT code, 3 runs (216 atoms): 34 to 45 s each on one H100.", "HSE06 in our DFT code: both charges' relaxations, the points of both curves, and the searches for lower electronic states (216 atoms): 336 s on one H100.", "HSE06 relaxation of the perfect supercell, and band edges in the primitive cell, in our DFT code (216 atoms): 21 s on one H100.", "HSE06 electron–phonon couplings with the band edges in our DFT code (216 atoms): 296 s on one H100.", "DD-r²SCAN in our DFT code: both charges' relaxations, the points of both curves, and the searches for lower electronic states (216 atoms): 950 s on one H100.", "DD-r²SCAN relaxation of the perfect supercell, and band edges in the primitive cell, in our DFT code (216 atoms): 25 s on one H100.", "HISS in our DFT code: both charges' relaxations, the points of both curves, and the searches for lower electronic states (216 atoms): 383 s on one H100.", "HISS relaxation of the perfect supercell, and band edges in the primitive cell, in our DFT code (216 atoms): 27 s on one H100.", "r²SCAN in our DFT code: both charges' relaxations, the points of both curves, and the searches for lower electronic states (216 atoms): 5,634 s on 32 vCPUs (Intel Xeon 6975P-C).", "r²SCAN relaxation of the perfect supercell, and band edges in the primitive cell, in our DFT code (216 atoms): 107 s on 32 vCPUs (Intel Xeon)."]}